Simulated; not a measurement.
{"formula": "SrCuRuO5", "space_group": "C2/c", "property": "relaxed structure and formation energy", "method": {"name": "r²SCAN+U (U = 3 eV on Cu)", "program": "dft", "known_error": "On oxides, oxysalts and halides of mono- and divalent Cu in our tests, each left out of the fit of its elements' energies, it missed measured formation enthalpies by 0.02 eV per atom on average. Its competing phases and elements may have used any of our builds. Put on one zero, their energies agreed within 0.13 meV per atom in nine of ten, but about one magnetic run in fifty ended in another state."}, "notes": ["A learned potential took the relaxation's first steps, and DFT finished it. No distortion of lower symmetry was looked for, except any that an order of spins or orbitals brings, so the crystal may be unstable against one.", "The hull is built from a list of measured and predicted phases of these elements, in the same method. Most of those were relaxed by a learned potential and then loosely by DFT, which in a few left the potential's cell as it was.", "The energies of the metals with a U, and of O₂, F₂ and Cl₂, each have a shift that is fitted to measured formation enthalpies.", "The states at the Fermi level are averaged over about 0.1 eV.", "A label such as O1 counts that element's sites, in the structure's order.", "The formation energy is relative to fcc Sr (ferromagnetic in r²SCAN, unlike the real metal; the moments lower that metal by about 8 meV per Sr atom), Cu's fitted energy, hcp Ru and O₂'s fitted energy.", "Our list of phases has no other structure of this formula, so none was compared.", "The calculation leaves out spin–orbit coupling, which is strong on Ru, and can change or remove the moments, and with them the order and any gap.", "r²SCAN+U can choose the wrong magnetic order, or give one to a crystal that really has none."], "caution": "Some of these results are doubtful; see the notes after them.", "structure": {"cell": {"a": 6.224, "b": 9.388, "c": 7.244, "beta": 108.33}, "sites": [["Sr", "4e", 0, 0.3342, 0.25], ["Cu", "4e", 0, 0.6817, 0.25], ["Ru", "4a", 0, 0, 0], ["O", "4e", 0, 0.0652, 0.25], ["O", "8f", 0.0794, 0.1908, 0.5847], ["O", "8f", 0.1897, 0.4514, 0.9405]], "relaxed_in": "r²SCAN+U (U = 3 eV on Cu)", "before_relaxation": {"source": "a calculated one from the Alexandria database", "space_group": "C2/c", "cell": {"a": 6.579, "b": 9.403, "c": 7.315, "beta": 111.08}, "sites": [["Sr", "4e", 0, 0.3366, 0.25], ["Cu", "4e", 0, 0.6865, 0.25], ["Ru", "4a", 0, 0, 0], ["O", "4e", 0, 0.0667, 0.25], ["O", "8f", 0.0948, 0.1886, 0.5956], ["O", "8f", 0.1997, 0.4439, 0.9314]]}}, "values": {"formation_energy_eV_per_atom": -1.54, "energy_above_hull_meV_per_atom": 95, "band_gap_eV": 0.0, "states_at_fermi_level_per_eV_per_atom": 0.42, "unenhanced_sommerfeld_coefficient_mJ_per_K2_per_mol_of_atoms": 1.0, "density_g_per_cm3": 5.49, "volume_Å3_per_atom": 12.56, "magnetic_order": "ferrimagnetic", "kind_of_order_is_decided_in_this_method": true, "net_moment_μB_per_formula_unit": 1.0, "dimensions_of_bonding": 3, "is_polar": false, "nearest_neighbours_Å": {"Cu–O": 1.87, "Ru–O": 1.9, "Sr–O": 2.52}, "neighbours": {"Sr": "9 O (7 at 2.52 to 2.68 and 2 at 3.05 Å)", "Cu": "4 O (2 at 1.87 and 2 at 1.96 Å) [CuO₄, with angles of 100, 101 and 130°]", "Ru": "6 O (2 at 1.90 and 4 at 1.91 Å) [RuO₆ octahedron, angles 86 to 94°]", "O1": "2 Ru at 1.91 Å (143° apart) and 1 Sr at 2.53 Å", "O2": "1 Cu at 1.87 Å, 1 Ru at 1.91 Å (Cu–O–Ru 136°) and 2 Sr at 2.52 and 2.68 Å", "O3": "1 Ru at 1.90 Å, 1 Cu at 1.96 Å (Ru–O–Cu 131°) and 2 Sr at 2.52 and 3.05 Å"}, "shortest_distances_of_other_pairs_Å": {"Sr–Cu": 3.26, "Sr–Ru": 3.44, "Cu–Ru": 3.49, "Ru–Ru": 3.62}, "lowest_mixture_of_other_formulas": [{"formula": "SrRuO4", "space_group": "I4_1/a", "share_of_atoms": 0.75, "formation_energy_eV_per_atom": -1.909, "structure_is_from": "our own calculations"}, {"formula": "CuO", "space_group": "C2/c", "share_of_atoms": 0.25, "formation_energy_eV_per_atom": -0.813, "structure_is_from": "the Materials Project"}], "energy_above_that_mixture_meV_per_atom": 95}, "notes_on_the_results": {"notes": ["Through its 9 O, Sr shares edges with 4 Sr, 3 Cu and 4 Ru, and corners with 2 Cu and 2 Ru. Through its 4 O, Cu shares edges with 3 Sr, and corners with 2 Sr and 4 Ru. Through its 6 O, Ru shares edges with 4 Sr, and corners with 2 Sr, 4 Cu and 2 Ru (Ru–O–Ru 143°).", "Occupations of the d shells' natural orbitals, out of 1 for each spin, with U = 3 eV on Cu: Cu, majority 0.99 × 2, 0.98 × 2, 0.97 and minority 0.99 × 2, 0.97 × 2, 0.45.", "The electrons with a U may settle in several states, and this is the lowest that a search found in this cell.", "The crystal comes out as a metal with its U, which suits insulators: a U favours moments, and an order of charges or orbitals that would open a gap can be missed."]}, "run_times": {"relaxation_and_ground_state": ["The learned potential PET-MAD, first guess at the structure, which DFT may not use (16 atoms): 25 s on 4 vCPUs (AMD EPYC).", "r²SCAN+U single point, 5 runs (16 atoms): from 13 s (24 k-points, spin-polarised, light settings) to 21 s (48 k-points, spin-polarised) on 4 vCPUs (AMD EPYC), summing to 85 s.", "r²SCAN+U single point, 13 runs (spin-polarised): from 12 s (16 atoms, 180 k-points, light settings) to 70 s (32 atoms, 240 k-points) on 16 vCPUs (AMD EPYC), summing to 6.0 min.", "r²SCAN+U search for the lowest filling of the orbitals, 2 runs (16 atoms, 18 k-points, spin-polarised, light settings): 18 to 65 s each on 4 vCPUs (AMD EPYC).", "r²SCAN+U relaxation, 3 runs (spin-polarised): from 33 s (16 atoms, 192 k-points, 6 steps) to 59 s (32 atoms, 100 k-points, 6 steps) on 16 vCPUs (AMD EPYC), summing to 2.5 min.", "r²SCAN+U single point with band energies, 2 runs (16 atoms, 480 k-points, spin-polarised): 17 s (bands at 5 k-points) and 96 s (bands at 364 k-points) on 16 vCPUs (AMD EPYC).", "Together these used 3.0 vCPU-hours."]}}